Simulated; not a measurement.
{"formula": "Cs5Rb2OCl", "space_group": "Cmc2_1", "property": "plasma frequency and Fermi velocity", "method": {"name": "r²SCAN+rVV10", "program": "The DFT code and BoltzTraP2 26.3.1", "known_error": "In our tests on 28 metals, its plasma frequencies missed the measured ones by 13% in the median and were mostly too high, most of all in the magnets Fe and FeSn, at 1.7 and 2.6 times the measured."}, "notes": ["BoltzTraP2 interpolated the bands from 258 irreducible k-points. The sums over the Fermi surface are at 300 K, without spin–orbit coupling. The plasma frequency is Drude's, unscreened. All electrons are taken to have one mean free path λ, which isn't calculated. Correlations that make electrons heavier are left out."], "structure": {"cell": {"a": 4.907, "b": 19.165, "c": 26.716}, "sites": [["Cs", "4a", 0, -0.0003, 0], ["Cs", "4a", 0, 0.3031, 0.1057], ["Cs", "4a", 0, 0.3474, 0.4623], ["Cs", "4a", 0, 0.3692, 0.9338], ["Cs", "4a", 0, 0.4706, 0.3432], ["Rb", "4a", 0, 0.0476, 0.1828], ["Rb", "4a", 0, 0.251, 0.774], ["O", "4a", 0, 0.4881, 0.443], ["Cl", "4a", 0, 0.1794, 0.5184]], "relaxed_in": "r²SCAN+rVV10", "starting_structure": "a calculated one from the Alexandria database"}, "values": {"plasma_frequency_eV": 2.11, "rms_fermi_velocity_1e5_m_per_s": 4.81, "resistivity_times_mean_free_path_1e-16_ohm_m2": 55.1, "lowest_plasma_frequency_eV": 1.22, "highest_plasma_frequency_eV": 2.92, "resistivity_times_mean_free_path_along_best_axis_1e-16_ohm_m2": 29.9, "resistivity_times_mean_free_path_along_worst_axis_1e-16_ohm_m2": 135}, "ground_state": {"method": "r²SCAN+rVV10", "program": "dft", "energy_above_hull_meV_per_atom": 67, "magnetic_order": "none"}, "notes_on_the_results": {"notes": ["The plasma frequency is 2.92 eV along a, 1.83 along b and 1.22 along c, with a root mean square of 2.11. On their own k-mesh, these sums have 0.51 states per eV and atom at the Fermi level.", "The resistivity times λ is 29.9 × 10⁻¹⁶ Ω m² along a, 73.3 along b and 135 along c, with a harmonic mean of 55.1."]}, "run_times": {"this_property": ["r²SCAN+rVV10 single point with band energies, 7 runs (18 atoms, 40 k-points): from 28 s (bands at 23 k-points) to 5.1 min (bands at 320 k-points) on 16 vCPUs, summing to 18 min.", "BoltzTraP2, band interpolation and Boltzmann transport, 4 runs (18 atoms, 10 bands): from 3 s (23 irreducible k-points) to 3 s (258 irreducible k-points) on 4 vCPUs (AMD EPYC), summing to 12 s.", "Together these used 4.9 vCPU-hours."]}}